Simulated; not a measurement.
{"formula": "Mg2TiRh5B2", "space_group": "P4/mbm", "property": "orbital make-up of the electronic states", "method": {"name": "r²SCAN, with Löwdin's projections of the states", "program": "our DFT code", "known_error": "In our tests on 61 crystals, our DFT code and VASP agreed within 0.05 eV on a centre and 1 point on a share nine times in ten, but another choice of orbitals often changes a share by 10 to 60% of itself, and typically moves a centre by 0.1 eV, or by 0.3 for an early metal's d and 0.7 for a metal's p."}, "notes": ["Our DFT code projects the states on free atoms' orbitals, made orthogonal by Löwdin's method, and our own script averages over energy, so counts and shares are approximate.", "A shell's centre is the mean energy of the middle 80% of its filled states, over all its element's atoms, and its marks are the means around their 10% and 90% points. Its count includes its share of the bonds, so a formally empty shell has one too.", "Energies are from the Fermi level, and states are counted down to −12 eV, or −17 for Ti 3d and B 2p. A shell may have gaps between its marks, so its centre is a mean and needn't be a level. Weight in a distant band can pull a mark far out, and the centre too.", "Densities of states are of both spins, and are converged to about 5%, except beside narrow peaks and in dips. Those at the Fermi level are averaged over about 0.1 eV, so beside a steep edge they take in its tail.", "The rest of the states lies in shells that aren't named, such as most elements' outer s, or in no orbital, as between the atoms. Most metals' empty p shells aren't projected on, so their neighbours' counts and shares take in part of that weight."], "values": {"filled_shells": {"Ti 3d": {"electrons_per_atom": 2.7, "centre_eV": -2.63, "lower_mark_eV": -4.6, "upper_mark_eV": -0.5}, "Rh 4d": {"electrons_per_atom": 8.4, "centre_eV": -3.04, "lower_mark_eV": -5.5, "upper_mark_eV": -1.2}, "B 2p": {"electrons_per_atom": 2.5, "centre_eV": -4.65, "lower_mark_eV": -6.4, "upper_mark_eV": -1.2}}, "states_at_the_fermi_level_per_eV_per_atom": 0.23, "mean_states_per_eV_per_atom_in_ranges_from_the_fermi_level": {"−1.5 to 0 eV": 0.59, "−0.3 to 0 eV": 0.28, "0 to 0.3 eV": 0.22, "0 to 1.5 eV": 0.44}, "shares_at_the_fermi_level_percent": {"Rh 4d": 47, "Ti 3d": 18, "B 2p": 12, "the rest": 23}, "states_at_the_fermi_level_per_eV_per_atom_of_its_element": {"Ti 3d": 0.42, "Rh 4d": 0.22, "B 2p": 0.13}}, "structure": {"cell": {"a": 9.388, "c": 2.936}, "sites": [["Mg", "4g", 0.1764, 0.6764, 0], ["Ti", "2a", 0, 0, 0], ["Rh", "2c", 0, 0.5, 0.5], ["Rh", "8j", 0.071, 0.2163, 0.5], ["B", "4g", 0.3764, 0.8764, 0]], "relaxed_in": "r²SCAN", "starting_structure": "a calculated one from the Materials Cloud three-dimensional crystals database, as copied in the data set Massive Atomic Diversity"}, "ground_state": {"method": "r²SCAN", "program": "our DFT code", "energy_above_hull_meV_per_atom": 2, "magnetic_order": "none"}, "notes_on_the_results": {"notes": ["Within 1.5 eV of the Fermi level the density of states, per eV and atom and averaged over about 0.1 eV, is highest (1.13) at the lower end of that range. Within 1.5 eV of the Fermi level it is lowest (0.17) at +0.35 eV."]}, "run_times": {"this_property": ["Our DFT code, r²SCAN single point with density of states (20 atoms, 192 k-points, 1,078-point k-mesh for the density of states): 33 s on 16 vCPUs (AMD EPYC)."]}}